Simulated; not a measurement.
{"formula": "Bi3GaO6", "space_group": "Cmc2_1", "property": "surface energy and band edges", "of": {"face": "(1 3 0)", "termination": "O, with Bi2O at 0.35 Å beneath it as cut"}, "method": {"name": "r²SCAN on a slab, with HSE06 for the band edges that are marked so", "program": "dft", "known_error": "In our tests on ten faces, ionisation energies were on average 0.4 eV off in HSE06 and 0.8 in r²SCAN, and up to 1.1 and 1.7 too low (MgO), and seven faces' affinities 0.3 and 0.4 eV off on average, and up to 0.9 and 1.2; the surface energy is untested."}, "notes": ["The cut breaks 7.1 Bi–O (2.19 to 2.39 Å) bonds per nm², besides 7.1 Bi–O (2.77 to 2.88 Å) contacts, for the two new faces together.", "The slab is bare and stoichiometric. A learned potential (PET-OMat) chose its cut and starting positions, from which r²SCAN relaxed it, with its middle held. A reconstruction may have been missed.", "The remaining notes are on the crystal's structure and ground state.", "With spin–orbit coupling a gap in r²SCAN is usually too narrow, so it needn't be nearer the real one than the gap without."], "caution": "Some of these results are doubtful; see the notes after them.", "structure": {"cell": {"a": 9.516, "b": 11.87, "c": 5.447}, "sites": [["Bi", "4a", 0, 0.1005, 0], ["Bi", "8b", 0.1917, 0.3828, -0.0135], ["Ga", "4a", 0, 0.3047, 0.5409], ["O", "4a", 0, 0.276, 0.2131], ["O", "4a", 0, 0.4395, 0.7151], ["O", "8b", 0.1494, 0.0334, 0.2598], ["O", "8b", 0.1634, 0.2492, 0.6943]], "relaxed_in": "r²SCAN", "starting_structure": "a calculated one from the Alexandria database", "slab": {"atoms": 100, "thickness_A": 18.3, "surface_cell": {"a": 5.45, "b": 15.46, "gamma": 90.0}}}, "values": {"surface_energy_J_per_m2": 0.41, "ionisation_energy_eV": 5.57, "electron_affinity_eV": 2.56, "ionisation_energy_hse06_eV": 6.03, "electron_affinity_hse06_eV": 2.34, "gap_at_face_eV": 3.02, "tensile_surface_stress_averaged_over_directions_N_per_m": 0.3, "outer_atoms_move_out_from_slab_middle_A": {"O": 0.14}}, "ground_state": {"method": "r²SCAN", "program": "dft", "energy_above_hull_meV_per_atom": 58, "magnetic_order": "none"}, "notes_on_the_results": {"notes": ["Relaxed in a learned potential, the crystal itself gains a little by distorting, which may have lowered this surface energy by up to 0.03 J/m².", "The surface stress isn't converged with thickness: a thinner slab gives 0.8 N/m.", "The values leave out spin–orbit coupling, which takes the crystal's gap from 3.02 to 2.39 eV, and can move both band edges.", "The remaining notes are on the crystal's structure and ground state.", "Without spin–orbit coupling, a wide gap in r²SCAN of an oxide of Bi is typically within about 10% of the measured edge of absorption."]}, "run_times": {"this_property": ["The learned potential PET-OMat, first guess at the structure, which DFT may not use (20 atoms): 13 s on 4 vCPUs (AMD EPYC).", "The learned potential PET-OMat, screening and relaxations of candidate slabs, 3 runs (at most 128 atoms): from 1.8 min (1 face) to 10 min (12 faces) on 16 vCPUs (AMD EPYC), summing to 15 min.", "r²SCAN relaxation in a fixed cell (40 atoms, 9 k-points, cell with vacuum, 9 steps): 61 s on 4 vCPUs (Intel Xeon 6975P-C).", "r²SCAN single point, 3 runs: from 17 s (20 atoms, 56 k-points) to 47 s (40 atoms, 12 k-points, cell with vacuum) on 4 vCPUs, summing to 86 s.", "r²SCAN relaxation in a fixed cell, 5 runs (cell with vacuum): from 19 s (40 atoms, 6 k-points, 9 steps) to 80 s (100 atoms, 6 k-points, 7 steps) on 16 vCPUs (AMD EPYC), summing to 3.8 min.", "r²SCAN single point, 4 runs (cell with vacuum): from 22 s (60 atoms, 12 k-points) to 62 s (100 atoms, 8 k-points) on 16 vCPUs (AMD EPYC), summing to 2.3 min.", "r²SCAN single point, 5 runs: from 27 s (40 atoms, 6 k-points, cell with vacuum) to 55 s (40 atoms, 12 k-points, cell with vacuum) on 4 vCPUs (AMD EPYC), summing to 3.4 min.", "r²SCAN single point with band energies, 3 runs (cell with vacuum): from 51 s (60 atoms, 12 k-points, bands at 18 k-points) to 2.9 min (100 atoms, 8 k-points, bands at 18 k-points) on 16 vCPUs (AMD EPYC), summing to 5.0 min.", "r²SCAN single point with band energies, 2 runs (20 atoms, bands at 1 k-point): 10 s (16 k-points) and 15 s (36 k-points) on 4 vCPUs (AMD EPYC).", "HSE06 single point with band energies (20 atoms, 16 k-points, bands at 3 k-points): 26 s on 16 vCPUs (AMD EPYC).", "HSE06 single point, 3 runs (cell with vacuum): from 54 s (40 atoms, 6 k-points) to 1.8 min (60 atoms, 3 k-points) on 16 vCPUs (AMD EPYC), summing to 4.1 min.", "Together these used 8.7 vCPU-hours.", "These runs were for 3 cuts of its faces together."]}}